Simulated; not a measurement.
{"formula": "HfTiFe2", "space_group": "Fm-3m", "property": "Mössbauer parameters", "of": {"nucleus": "57Fe"}, "method": {"name": "r²SCAN", "program": "dft", "known_error": "In our tests its isomer shifts missed 37 measured ones by 0.07 mm/s on average, and its splittings were typically a quarter off, but far more in FeSi, FeP and FeSe and where d orbitals are nearly degenerate."}, "notes": ["The parameters are for atoms at rest. Velocities are for the γ ray of 14.41 keV.", "The isomer shift is against α-iron, at room temperature, from the density at the nucleus by a straight line that is fitted to the measured shifts of 37 sites.", "The values leave out spin–orbit coupling.", "The remaining notes are on the crystal's structure and ground state.", "r²SCAN puts the magnetic metals Cr, Fe and Co too low in energy beside many of their compounds, so one that has been made can seem unstable, most of all where that element is among its competing phases."], "structure": {"cell": {"a": 6.071}, "sites": [["Hf", "4a", 0, 0, 0], ["Ti", "4b", 0.5, 0.5, 0.5], ["Fe", "8c", 0.25, 0.25, 0.25]], "relaxed_in": "r²SCAN", "starting_structure": "a calculated one from the Alexandria database"}, "values": {"sites": {"Fe": {"isomer_shift_mm_per_s": -0.2, "quadrupole_splitting_mm_per_s": 0}}}, "ground_state": {"method": "r²SCAN", "program": "dft", "energy_above_hull_meV_per_atom": 72, "magnetic_order": "none"}, "notes_on_the_results": {"notes": ["By Löwdin's projections, Fe's d orbitals hold 6.98 electrons. These counts move charge from anions to cations, so they compare only between sites with like neighbours, and to about 0.03 electron."]}, "run_times": {"this_property": ["r²SCAN single point with electric field gradients, 2 runs (4 atoms): 11 s (19×19×19 k-mesh) and 20 s (26×26×26 k-mesh) on 4 vCPUs (AMD EPYC).", "r²SCAN single point (4 atoms, 16×16×16 k-mesh): 10 s on 4 vCPUs (AMD EPYC).", "Together these used 2.7 vCPU-minutes."]}}